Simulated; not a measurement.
{"formula": "MnCoB", "space_group": "Pnma", "property": "Bader charges", "method": {"name": "r²SCAN, with Bader's analysis of the density", "program": "our DFT code", "known_error": "In our tests on over 100 crystals, our DFT code's and VASP's mean charges of an element differed by 0.01 e in the median, and by about 0.3 e at most, in perchlorates, where our DFT code's match a calculation with all the electrons."}, "notes": ["A Bader charge is not an oxidation state: in a salt it's usually smaller, and in an alloy it also counts how the atoms share the space.", "Our own script averages the atoms' charges, and gives any maximum of the density on a bond between two like atoms of a non-metal or metalloid to those atoms.", "Electrons between the atoms, as in an electride, count as an atom's unless the density has a maximum there.", "The remaining notes are on the crystal's structure and ground state.", "r²SCAN puts the magnetic metals Cr, Fe and Co too low in energy beside many of their compounds, so one that has been made can seem unstable, most of all where that element is among its competing phases.", "r²SCAN can give a metal moments that are too large, or that the real one lacks, and can choose the wrong order.", "r²SCAN's large moments on Mn made several metals' volumes over 5% too large in our tests."], "structure": {"cell": {"a": 5.717, "b": 2.965, "c": 6.745}, "sites": [["Mn", "4c", 0.0292, 0.25, 0.1705], ["Co", "4c", 0.1498, 0.25, 0.5609], ["B", "4c", 0.2707, 0.25, 0.8617]], "relaxed_in": "r²SCAN", "starting_structure": "a calculated one from the Open Quantum Materials Database"}, "values": {"mean_charges_e": {"Mn": 0.79, "Co": -0.06, "B": -0.74}, "mean_basin_volumes_Å3": {"Mn": 9.4, "Co": 10.2, "B": 8.9}}, "ground_state": {"method": "r²SCAN", "program": "our DFT code", "energy_above_hull_meV_per_atom": 56, "magnetic_order": "ferromagnetic"}, "notes_on_the_results": {"notes": ["The remaining notes are on the crystal's structure and ground state.", "The crystal lies 56 meV per atom above another structure of this formula, one from Alexandria in space group Pmma."]}, "run_times": {"this_property": ["Our DFT code, r²SCAN single point with Bader charges (12 atoms, 720 k-points, spin-polarised): 47 s on 16 vCPUs (AMD EPYC)."]}}